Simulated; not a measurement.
{"formula": "HfGe", "space_group": "Cmcm", "property": "Bader charges", "method": {"name": "r²SCAN, with Bader's analysis of the density", "program": "our DFT code", "known_error": "In our tests on over 100 crystals, our DFT code's and VASP's mean charges of an element differed by 0.01 e in the median, and by about 0.3 e at most, in perchlorates, where our DFT code's match a calculation with all the electrons."}, "notes": ["A Bader charge is not an oxidation state: in a salt it's usually smaller, and in an alloy it also counts how the atoms share the space.", "Our own script averages the atoms' charges, and gives any maximum of the density on a bond between two like atoms of a non-metal or metalloid to those atoms.", "Electrons between the atoms, as in an electride, count as an atom's unless the density has a maximum there.", "The values leave out spin–orbit coupling."], "caution": "The crystal's structure or ground state is in some doubt; see the notes after the results.", "values": {"mean_charges_e": {"Hf": 1.38, "Ge": -1.38}, "mean_basin_volumes_Å3": {"Hf": 15.2, "Ge": 21.1}}, "structure": {"cell": {"a": 3.747, "b": 10.025, "c": 3.858}, "sites": [["Hf", "4c", 0, 0.1428, 0.25], ["Ge", "4c", 0, 0.4108, 0.25]], "relaxed_in": "r²SCAN", "starting_structure": "a calculated one from the Alexandria database"}, "ground_state": {"method": "r²SCAN", "program": "our DFT code", "energy_above_hull_meV_per_atom": 23, "magnetic_order": "none"}, "notes_on_the_results": {"notes": ["The remaining notes are on the crystal's structure and ground state.", "Another structure of this formula, one built by analogy with a form of ZrGe, in space group Pnma, lies 21 meV per atom below the crystal."]}, "run_times": {"this_property": ["Our DFT code, r²SCAN single point with Bader charges (4 atoms, 2,880 k-points): 34 s on 4 vCPUs (AMD EPYC)."]}}